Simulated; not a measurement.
{"formula": "ZnIn2GeO6", "space_group": "R3", "property": "effective masses", "method": {"name": "r²SCAN without spin–orbit coupling or phonons, as the bare bands' conductivity masses, averaged over each edge's carriers at 300 K", "program": "The DFT code and BoltzTraP2 26.3.1", "known_error": "In our tests against HSE06 with spin–orbit coupling, r²SCAN's mean masses were 8% off for the electrons of 12 semiconductors and 13% off for the holes of nine, which were mostly too light."}, "notes": ["A carrier's mass is the harmonic mean over directions.", "The distance to the next band is the least at one k-point, among the states within 0.1 eV of the edge.", "Coordinates of k are in the reciprocal axes of the conventional cell.", "The remaining notes are on the crystal's structure and ground state.", "The gap of an oxide of Zn, Cd, In or tetravalent Sn in r²SCAN is often half the real one."], "values": {"electron_mass_mₑ": 0.22, "electron_density_of_states_mass_mₑ": 0.22, "effective_density_of_conduction_states_at_300_K_per_cm3": 2.5e+18, "conduction_bottom_at": "Γ", "distance_to_the_next_conduction_band_eV": 3.66, "hole_mass_mₑ": 2.9, "hole_masses_by_direction_mₑ": {"in the ab plane": 2.7, "along c": 3.4}, "hole_density_of_states_mass_mₑ": 5.9, "effective_density_of_valence_states_at_300_K_per_cm3": 3.6e+20, "valence_top_at": "near k = (0, 0, 0.8)", "distance_to_the_next_valence_band_eV": 0.0}, "structure": {"cell": {"a": 5.274, "c": 13.934}, "sites": [["Zn", "3a", 0, 0, 0], ["In", "3a", 0, 0, 0.2237], ["In", "3a", 0, 0, 0.7317], ["Ge", "3a", 0, 0, 0.5191], ["O", "9b", 0.0188, 0.726, 0.6114], ["O", "9b", 0.0468, 0.34, 0.1192]], "relaxed_in": "r²SCAN", "starting_structure": "a calculated one from the Alexandria database"}, "ground_state": {"method": "r²SCAN", "program": "dft", "energy_above_hull_meV_per_atom": 45, "magnetic_order": "none"}, "run_times": {"this_property": ["r²SCAN single point with band energies, 2 runs (10 atoms, 98 k-points): 7 s (bands at 1 k-point) and 14 s (bands at 78 k-points) on 4 vCPUs (AMD EPYC).", "r²SCAN single point with band energies, 4 runs (10 atoms, 98 k-points): from 10 s (bands at 264 k-points) to 15 s (bands at 320 k-points) on 16 vCPUs (AMD EPYC), summing to 49 s.", "BoltzTraP2, band interpolation and Boltzmann transport (10 atoms, 5 bands, 600 irreducible k-points): 7 s on 4 vCPUs (AMD EPYC).", "Together these used 15 vCPU-minutes."]}}